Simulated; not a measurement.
{"formula": "RbTlIn2Br4", "space_group": "P2/m", "property": "relaxed structure and formation energy", "method": {"name": "r²SCAN+rVV10", "program": "our DFT code"}, "notes": ["A learned potential took the relaxation's first steps, and DFT finished it. No distortion of lower symmetry was looked for, except any that an order of spins or orbitals brings, so the crystal may be unstable against one.", "The values with spin–orbit coupling rest on a further run, with no atom moved. All the others leave it out. In our tests on six compounds, our DFT code and VASP differed by 0.01 eV per atom on average in the coupling's effect on the formation energy.", "The hull is built from a list of measured and predicted phases of these elements, in the same method. Most of those were relaxed by a learned potential and then loosely by DFT, which in a few left the potential's cell as it was.", "Without spin–orbit coupling, which lowers free atoms of Tl, Pb, Bi and Po, the cohesive energy is too high.", "A label such as In1 counts that element's sites, in the structure's order.", "The formation energy is relative to bcc Rb, hcp Tl, fcc In and solid Br₂.", "Our list of phases has no other structure of this formula, so none was compared.", "Without spin–orbit coupling, the gap in r²SCAN+rVV10 of a halide of Tl or Pb is typically about 10% too narrow.", "With spin–orbit coupling a gap in r²SCAN+rVV10 is usually too narrow, so it needn't be nearer the real one than the gap without."], "structure": {"cell": {"a": 8.121, "b": 4.706, "c": 8.143, "beta": 109.53}, "sites": [["Rb", "1a", 0, 0, 0], ["Tl", "1f", 0, 0.5, 0.5], ["In", "1e", 0.5, 0.5, 0], ["In", "1g", 0.5, 0, 0.5], ["Br", "2m", 0.2538, 0, 0.7492], ["Br", "2n", 0.2561, 0.5, 0.2543]], "relaxed_in": "r²SCAN+rVV10", "before_relaxation": {"source": "a calculated one from the Alexandria database", "space_group": "P2/m", "cell": {"a": 8.285, "b": 4.806, "c": 8.303, "beta": 109.45}, "sites": [["Rb", "1a", 0, 0, 0], ["Tl", "1f", 0, 0.5, 0.5], ["In", "1e", 0.5, 0.5, 0], ["In", "1g", 0.5, 0, 0.5], ["Br", "2m", 0.2545, 0, 0.7506], ["Br", "2n", 0.256, 0.5, 0.2532]]}}, "values": {"formation_energy_eV_per_atom": -1.052, "energy_above_hull_meV_per_atom": 62, "cohesive_energy_eV_per_atom": 2.85, "band_gap_eV": 2.07, "gap_is_direct": false, "least_direct_gap_eV": 2.09, "density_g_per_cm3": 4.75, "volume_Å3_per_atom": 36.66, "magnetic_order": "none", "formation_energy_with_spin_orbit_eV_per_atom": -1.025, "band_gap_with_spin_orbit_eV": 1.9, "least_direct_gap_with_spin_orbit_eV": 1.92, "dimensions_of_bonding": 3, "is_polar": false, "nearest_neighbours_Å": {"In–Br": 3.29, "Tl–Br": 3.33, "Rb–Br": 3.35}, "neighbours": {"Rb": "6 Br (2 at 3.35 and 4 at 3.36 Å) [RbBr₆ octahedron]", "Tl": "6 Br at 3.33 Å [TlBr₆ octahedron]", "In1": "6 Br at 3.31 Å [InBr₆ octahedron]", "In2": "6 Br at 3.29 Å [InBr₆ octahedron]", "Br1": "3 In (1 at 3.29 and 2 at 3.31 Å), 2 Tl at 3.33 Å and 1 Rb at 3.35 Å", "Br2": "3 In (2 at 3.29 and 1 at 3.31 Å), 1 Tl at 3.33 Å and 2 Rb at 3.36 Å"}, "lowest_mixture_of_other_formulas": [{"formula": "RbInBr3", "space_group": "P-3", "share_of_atoms": 0.625, "formation_energy_eV_per_atom": -1.4, "structure_is_by_analogy": true}, {"formula": "TlBr", "space_group": "Pm-3m", "share_of_atoms": 0.25, "formation_energy_eV_per_atom": -0.954, "structure_is_from": "the Materials Project"}, {"formula": "In", "share_of_atoms": 0.125}], "energy_above_that_mixture_meV_per_atom": 62}, "notes_on_the_results": {"notes": ["Through its 6 Br, Tl shares edges with 2 Tl and 6 In, and corners with 6 In. Through its 6 Br, In1 shares edges with 2 Tl and 6 In, and corners with 6 Tl. Through its 6 Br, In2 shares edges with 4 Tl and 6 In. That count leaves out Rb.", "No moments survive from a start with parallel spins.", "The band gap is indirect, from the zone-boundary point k = (0.5, 0.5, −0.5) to Γ. The least direct gap lies at the zone-boundary point k = (0.5, 0.5, −0.5). Here k is in the reciprocal axes of the conventional cell."], "on_the_method": {"known_error": "On compounds with a large volume per atom in our tests, it missed measured formation enthalpies by 0.06 eV per atom and volumes by 1.7% on average. Its competing phases and elements may have used any of our builds. Put on one zero, their energies agreed within 0.13 meV per atom in nine of ten, but about one magnetic run in fifty ended in another state."}}, "run_times": {"relaxation_and_ground_state": ["The learned potential PET-MAD, first guess at the structure, which DFT may not use (8 atoms): 9 s on 4 vCPUs (Intel Xeon).", "Our DFT code, r²SCAN+rVV10 single point, 2 runs (8 atoms): 5 s (24 k-points) and 10 s (32 k-points, spin-polarised) on 4 vCPUs (Intel Xeon).", "Our DFT code, r²SCAN+rVV10 relaxation (8 atoms, 32 k-points, 6 steps): 14 s on 4 vCPUs (Intel Xeon).", "Our DFT code, r²SCAN+rVV10 relaxation (8 atoms, 120 k-points, 4 steps): 12 s on 16 vCPUs (Intel Xeon).", "Our DFT code, r²SCAN+rVV10 single point with band energies (8 atoms, 32 k-points, bands at 96 k-points): 9 s on 16 vCPUs (Intel Xeon).", "Our DFT code, r²SCAN+rVV10 single point with band energies, 2 runs (8 atoms, 32 k-points): 8 s (bands at 11 k-points) and 10 s (bands at 23 k-points) on 4 vCPUs (Intel Xeon).", "Our DFT code, r²SCAN+rVV10+SOC single point with band energies, 2 runs (8 atoms, 24 k-points): 8 s (bands at 10 k-points) and 16 s (with a search for the band edges over many further k-points) on 16 vCPUs (Intel Xeon).", "Together these used 16 vCPU-minutes."]}}